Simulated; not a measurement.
{"formula": "Na2FeO4", "space_group": "Cmcm", "property": "electric field gradients and quadrupole couplings", "method": {"name": "r²SCAN+U (U = 2.5 eV on Fe)", "program": "dft", "known_error": "In our tests on 74 crystals, none a known magnet or with a U, 83 quadrupole couplings lay typically 10% from the measured ones, but small ones can be far off, and in four salts with nearly degenerate d orbitals Fe's Mössbauer splittings were mostly 1.6 to 3 times too large."}, "notes": ["The gradients are for atoms at rest. Vzz is the tensor's principal value of largest size. A coupling is the size of eQVzz/h, for the isotope's tabulated quadrupole moment Q (Stone, IAEA, INDC(NDS)-0833, 2021). A site's number counts its element's sites in the structure's order.", "The gradients are those of the magnetic state, whose order, uneven filling of the orbitals or slight distortion can give a site a gradient or an asymmetry that the structure's symmetry forbids. Where it makes a site's atoms differ, the largest is given. An NQR line leaves out the hyperfine field of that order, which would split it.", "The remaining notes are on the crystal's structure and ground state.", "In our tests on oxides, the gap in r²SCAN with a U missed measured ones by 0.5 eV on average, and was about as often too wide as too narrow.", "r²SCAN+U can choose the wrong magnetic order, or give one to a crystal that really has none."], "caution": "The crystal's structure or ground state is in some doubt; see the notes after the results.", "values": {"sites": {"Na1": {"Vzz_1e21_V_per_m2": 0.23, "asymmetry": 0.64, "Vzz_axis": "along a", "isotope": "23Na", "quadrupole_coupling_size_MHz": 0.585, "highest_NQR_line_MHz": 0.312}, "Na2": {"Vzz_1e21_V_per_m2": -1.27, "asymmetry": 0.54, "Vzz_axis": "along c", "isotope": "23Na", "quadrupole_coupling_size_MHz": 3.2, "highest_NQR_line_MHz": 1.67}, "Fe": {"Vzz_1e21_V_per_m2": -0.93, "asymmetry": 0.01}, "O1": {"Vzz_1e21_V_per_m2": 10.6, "asymmetry": 0.08, "isotope": "17O", "quadrupole_coupling_size_MHz": 6.57, "highest_NQR_line_MHz": 1.97}, "O2": {"Vzz_1e21_V_per_m2": 11.2, "asymmetry": 0.1, "isotope": "17O", "quadrupole_coupling_size_MHz": 6.94, "highest_NQR_line_MHz": 2.08}}}, "structure": {"cell": {"a": 5.76, "b": 9.134, "c": 7.121}, "sites": [["Na", "4a", 0, 0, 0], ["Na", "4c", 0, 0.315, 0.25], ["Fe", "4c", 0, 0.6465, 0.25], ["O", "8f", 0, 0.2498, 0.564], ["O", "8g", 0.2325, 0.5408, 0.25]], "relaxed_in": "r²SCAN+U (U = 2.5 eV on Fe)", "starting_structure": "a calculated one from the Materials Project"}, "ground_state": {"method": "r²SCAN+U", "program": "dft", "energy_above_hull_meV_per_atom": 127, "magnetic_order": "antiferromagnetic"}, "notes_on_the_results": {"notes": ["The remaining notes are on the crystal's structure and ground state.", "The electrons with a U may settle in several states, and this is the lowest that a search found in this cell."]}, "run_times": {"this_property": ["r²SCAN+U single point with electric field gradients (14 atoms, 192 k-points, spin-polarised): 37 s on 16 vCPUs (AMD EPYC)."]}}